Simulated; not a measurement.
{"formula": "ScGaMoO6", "space_group": "P4_2nm", "property": "electronic permittivity and Born charges", "method": {"name": "HSE06 perturbation theory, with the ions held, on the structure from r²SCAN", "program": "dft", "known_error": "In our tests of HSE06 on 19 crystals without moments, the electronic permittivity was typically 2% from the measured one, and at worst 35% too low."}, "notes": ["The indices and the reflectance, at normal incidence, hold well below the gap and above the vibrations, and the polarisability is by Clausius and Mossotti's relation. A single permittivity is a mean over directions, and the single index and the reflectance follow from the mean electronic permittivity. The principal indices are listed lowest first, and the birefringence is their spread.", "Tensors have x along a and y in the plane of a and b, and a Born tensor is that of the atom at its site's listed position, with a row for each direction of the field. An element's sites are numbered in the structure's order.", "The structure's stability wasn't tested in HSE06.", "The remaining notes are on the crystal's structure and ground state.", "The gap in r²SCAN is typically 20 to 30% too narrow, by our tests."], "values": {"electronic_permittivity": 5.14, "refractive_index": 2.27, "principal_refractive_indices": [2.24, 2.24, 2.319], "birefringence": 0.079, "reflectance_below_the_gap": 0.15, "electronic_polarisability_Å3_per_formula_unit": 13.7, "electronic_permittivity_tensor": [[5.02, 0, 0], [0, 5.02, 0], [0, 0, 5.38]], "born_charges_e": [{"site": "Sc", "mean": 4.39, "tensor": [[4.26, -0.59, 0], [-0.59, 4.26, 0], [0, 0, 4.64]]}, {"site": "Ga", "mean": 4.05, "tensor": [[3.92, -0.47, 0], [-0.47, 3.92, 0], [0, 0, 4.32]]}, {"site": "Mo", "mean": 8.03, "tensor": [[7.87, -0.8, 0], [-0.8, 7.87, 0], [0, 0, 8.35]]}, {"site": "O1", "mean": -2.76, "tensor": [[-2.47, -1.11, 0.96], [-1.11, -2.47, 0.96], [0.7, 0.7, -3.33]]}, {"site": "O2", "mean": -2.63, "tensor": [[-2.26, -0.98, -0.86], [-0.98, -2.26, -0.86], [-0.83, -0.83, -3.37]]}, {"site": "O3", "mean": -2.85, "tensor": [[-3.29, -1.96, -0.08], [-1.96, -3.29, -0.08], [-0.18, -0.18, -1.96]]}]}, "structure": {"cell": {"a": 4.673, "c": 9.076}, "sites": [["Sc", "2a", 0, 0, 0], ["Ga", "2a", 0, 0, 0.3288], ["Mo", "2a", 0, 0, 0.6659], ["O", "4c", 0.1852, 0.1852, 0.4994], ["O", "4c", 0.1992, 0.1992, 0.8124], ["O", "4c", 0.2069, 0.2069, 0.1706]], "relaxed_in": "r²SCAN", "starting_structure": "a calculated one from the Alexandria database"}, "ground_state": {"method": "r²SCAN", "program": "dft", "energy_above_hull_meV_per_atom": 87, "magnetic_order": "none"}, "run_times": {"this_property": ["HSE06 single point (18 atoms, 32 k-points): 19 s on 16 vCPUs (Intel Xeon).", "HSE06 DFPT permittivity and Born charges with their ground state (18 atoms, 32 k-points, further k-points of its own for the field's response): 2.1 min on 16 vCPUs (Intel Xeon).", "Together these used 39 vCPU-minutes."]}}